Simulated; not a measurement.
{"formula": "BaNd2Sc2O7", "space_group": "P4_2/mnm", "property": "lattice thermal conductivity", "of": {"temperature_K": 600}, "method": {"name": "the phonons' Boltzmann equation with three-phonon, four-phonon and isotope scattering, and wave-like tunnelling between branches, on forces from r²SCAN", "program": "Our DFT code, phono3py 4.13 and FourPhonon 1.3, with our own scripts for the force constants", "known_error": "In our test of r²SCAN near 300 K on 7 crystals with such strongly damped phonons, it was typically a factor of 1.4 from the measured value, and mostly too low."}, "notes": ["The crystal is taken as perfectly ordered, and any mixing of its elements on one kind of site, as in a solid solution, would usually lower the conductivity, and greatly if their masses differ widely.", "The conductivity is a mean over directions, for the perfect lattice as it is at 0 K, whether or not that survives to this temperature.", "The force constants were fitted to the forces in 30 randomly displaced supercells, with Born charges found by perturbation theory in our DFT code with r²SCAN.", "The strongest bonds set the cubic forces' share, which says little of a loosely held atom.", "The carriers' medians are weighted by the heat that each mode carries, and that of the free path needn't be the product of the other two. These medians follow whichever modes still carry the heat, so more scattering can raise them.", "Branches are counted from the lowest at each wavevector.", "The phonons' mesh has 75 wavevectors, and a listed mode's share of the heat is that of all its equivalent wavevectors together. The modes nearest Γ also stand for the longer waves that the mesh misses, so their shares, and those of the lowest frequencies, depend on the mesh.", "Tunnelling between branches is in the conductivity, and is left out of the shares of the heat and of the medians.", "The 4f levels of Nd, which scatter phonons and hold heat in a real crystal, are left out.", "Wavevectors q are in the reciprocal axes of the conventional cell.", "Our tests of these vibrations against measurement had no crystal with a partly filled 4f shell in the core.", "The remaining notes are on the crystal's structure and ground state.", "Nd is calculated as trivalent, with its 4f electrons held in the core, so their moment and levels are left out. Its PAW file is pslibrary's, regenerated with an added f projector that was set by agreement with VASP.", "The gap in r²SCAN is usually too narrow, but the 4f levels that are left out, above all Pr's and Tb's, can really lie inside a wide gap, and make the real one narrower still."], "caution": "Some of these results are doubtful; see the notes after them.", "values": {"conductivity_W_per_m_K": 2.3, "conductivity_by_axis_W_per_m_K": {"a": 2.4, "b": 2.4, "c": 2.3}, "isotopically_pure_conductivity_W_per_m_K": 2.3, "conductivity_in_100_nm_grains_W_per_m_K": 2.0, "conductivity_by_axis_within_one_100_nm_grain_W_per_m_K": {"a": 2.0, "b": 2.0, "c": 1.8}, "frequency_below_which_heat_is_carried_in_100_nm_grains_cm-1": {"50%": 56, "90%": 292}, "percent_of_heat_by_the_lowest_three_branches_in_100_nm_grains": 51, "lattice_thermal_diffusivity_mm2_per_s": 0.85, "isochoric_heat_capacity_MJ_per_m3_K": 2.75, "heat_carriers": {"median_free_path_nm": 22, "median_speed_km_per_s": 2.9, "median_lifetime_ps": 7.6, "percent_of_heat_capacity_that_carries_half_the_heat": 0.39}, "frequency_below_which_heat_is_carried_cm-1": {"50%": 51, "90%": 242}, "percent_of_heat_by_frequency_cm-1": {"0 to 50": 49, "50 to 100": 35, "100 to 150": 2, "150 to 200": 2, "200 to 250": 3, "250 to 300": 2, "300 to 350": 2, "350 to 400": 3, "over 400": 3}, "percent_of_heat_by_branch": {"1": 21, "2": 29, "3": 9, "4": 7, "5": 4, "6": 10, "7 to 144": 20}, "modes_that_carry_the_most_heat": [{"branch": 2, "at": "q = (1/5, 0, 0)", "equivalent_wavevectors": 4, "frequency_cm-1": 41, "speed_km_per_s": 3.3, "lifetime_ps": 17, "percent_of_heat": 9.6}, {"branch": 2, "at": "q = (1/5, 0, 1/3)", "equivalent_wavevectors": 8, "frequency_cm-1": 44, "speed_km_per_s": 3.0, "lifetime_ps": 9.8, "percent_of_heat": 7.2}, {"branch": 1, "at": "q = (1/5, 0, 1/3)", "equivalent_wavevectors": 8, "frequency_cm-1": 41, "speed_km_per_s": 2.9, "lifetime_ps": 9.2, "percent_of_heat": 6.3}, {"branch": 3, "at": "q = (0, 0, 1/3)", "equivalent_wavevectors": 2, "frequency_cm-1": 34, "speed_km_per_s": 6.1, "lifetime_ps": 17, "percent_of_heat": 5.5}, {"branch": 1, "at": "q = (1/5, 0, 0)", "equivalent_wavevectors": 4, "frequency_cm-1": 40, "speed_km_per_s": 3.1, "lifetime_ps": 11, "percent_of_heat": 5.5}, {"branch": 6, "at": "q = (1/5, 0, 1/3)", "equivalent_wavevectors": 8, "frequency_cm-1": 72, "speed_km_per_s": 3.9, "lifetime_ps": 3.9, "percent_of_heat": 4.9}, {"branch": 2, "at": "q = (0, 0, 1/3)", "equivalent_wavevectors": 2, "frequency_cm-1": 20, "speed_km_per_s": 3.5, "lifetime_ps": 41, "percent_of_heat": 4.5}, {"branch": 1, "at": "q = (0, 0, 1/3)", "equivalent_wavevectors": 2, "frequency_cm-1": 20, "speed_km_per_s": 3.5, "lifetime_ps": 41, "percent_of_heat": 4.5}], "heat_capacity_weighted_anharmonic_linewidth_percent_of_frequency": 5.9, "cubic_forces_at_classical_thermal_displacements_percent_of_harmonic": 19, "four_phonon_percent_of_heat_carrying_phonons_scattering": 9, "tunnelling_percent_of_conductivity": 35}, "structure": {"cell": {"a": 5.803, "c": 20.348}, "sites": [["Ba", "4f", 0.2401, 0.2401, 0], ["Nd", "8j", 0.2256, 0.2256, 0.184], ["Sc", "8j", 0.2428, 0.2428, 0.3986], ["O", "4e", 0, 0, 0.0941], ["O", "4e", 0, 0, 0.3715], ["O", "4g", 0.2842, 0.7158, 0], ["O", "8h", 0, 0.5, 0.1131], ["O", "8j", 0.3123, 0.3123, 0.2908]], "relaxed_in": "r²SCAN", "starting_structure": "a calculated one from the Materials Project"}, "ground_state": {"method": "r²SCAN", "program": "our DFT code", "energy_above_hull_meV_per_atom": 0, "magnetic_order_without_4f_moments": "none"}, "notes_on_the_results": {"notes": ["The conductivity would be 7% higher without four-phonon scattering, and unchanged in the relaxation-time approximation.", "Our own correction for the longest sound waves, which phono3py's mesh samples poorly, gives 10% of the conductivity.", "The grains' walls are taken to scatter every phonon. The conductivity in grains includes 0.82 W/(m K) of tunnelling, which was calculated again with the walls' scattering added to the modes' widths. The values by axis within one grain include tunnelling.", "Tunnelling isn't calculated again for the mean values without four-phonon scattering and with one isotope of each element, but is held at 0.82 W/(m K).", "By the fitted force constants, the lowest optical mode at Γ is 54 cm⁻¹, moving the atoms mostly perpendicular to c, with 58% of its kinetic energy on Ba, 19% on Nd, 12% on Sc and 10% on O; and the lowest mode of the waves that double the cell, at Z, is 29 cm⁻¹, moving the atoms mostly perpendicular to c, with 47% of its kinetic energy on Nd, 23% on Ba, 17% on O and 14% on Sc. Under 40 cm⁻¹ the fit can be off by tens of cm⁻¹, and can hide a weak instability. A mode can be low because its atoms are heavy, so these shares needn't show which atom is held most loosely.", "At 600 K its phonons are strongly damped. Heat then also shifts their frequencies, which is left out, and can change the value by a third or more.", "A separate calculation of its harmonic spectrum, by frozen waves, found no imaginary mode at its own wavevectors."]}, "run_times": {"this_property": ["Drawing of randomly displaced supercells: 3 s on 4 vCPUs (AMD EPYC).", "Our DFT code, r²SCAN single point, 34 runs: from 19 s (144 atoms, 2 k-points) to 93 s (240 atoms, 3 k-points) on 16 vCPUs, summing to 29 min.", "Our DFT code, r²SCAN DFPT permittivity and Born charges with their ground state (48 atoms, 16 k-points, 16-point k-mesh for the field's response in a reduced basis): 7.9 min on 16 vCPUs (AMD EPYC).", "phono3py and FourPhonon, phonon Boltzmann transport with three-phonon scattering and randomly sampled four-phonon processes, after a fit of force constants to given forces (48 atoms, 75 three-phonon q-points): 7.2 min on 16 vCPUs (AMD EPYC).", "Together these used 12 vCPU-hours."]}}